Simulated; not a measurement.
{"formula": "Y2RhIrB2N2", "space_group": "P-4m2", "property": "electric field gradients and quadrupole couplings", "method": {"name": "r²SCAN", "program": "dft", "known_error": "These runs use's own PAW data, which differ from the ground state's."}, "notes": ["The gradients are for atoms at rest. Vzz is the tensor's principal value of largest size. A coupling is the size of eQVzz/h, for the isotope's tabulated quadrupole moment Q (Stone, IAEA, INDC(NDS)-0833, 2021).", "Spin–orbit coupling is left out, which can move the gradients at and beside Ir. In our tests it moved some heavy elements' by next to nothing, and Bi's in Bi₂Se₃ by over half."], "caution": "Some of these results are doubtful; see the notes after them.", "values": {"sites": {"Y": {"Vzz_1e21_V_per_m2": -12.2, "asymmetry": 0.04}, "Rh": {"Vzz_1e21_V_per_m2": 17.9, "asymmetry": 0.0}, "Ir": {"Vzz_1e21_V_per_m2": 41.4, "asymmetry": 0.0, "Vzz_axis": "along c", "isotope": "191Ir", "quadrupole_coupling_size_MHz": 817, "highest_NQR_line_MHz": 408}, "B": {"Vzz_1e21_V_per_m2": -1.04, "asymmetry": 0.26, "isotope": "11B", "quadrupole_coupling_size_MHz": 1.02, "highest_NQR_line_MHz": 0.515}, "N": {"Vzz_1e21_V_per_m2": -1.14, "asymmetry": 0.28, "isotope": "14N", "quadrupole_coupling_size_MHz": 0.565, "highest_NQR_line_MHz": 0.462}}}, "structure": {"cell": {"a": 3.708, "c": 7.442}, "sites": [["Y", "2g", 0, 0.5, 0.3373], ["Rh", "1a", 0, 0, 0], ["Ir", "1b", 0.5, 0.5, 0], ["B", "2g", 0, 0.5, 0.8445], ["N", "2g", 0, 0.5, 0.6436]], "relaxed_in": "r²SCAN", "starting_structure": "a calculated one from the Open Quantum Materials Database"}, "ground_state": {"method": "r²SCAN", "program": "dft", "energy_above_hull_meV_per_atom": 0, "magnetic_order": "none"}, "notes_on_the_results": {"notes": ["By Löwdin's projections in the DFT code, Ir's d orbitals hold 7.90 electrons, and dxy + dx²−y² − (dxz + dyz)/2 − dz² is −0.16, with z along the axis of Vzz. These counts move charge from anions to cations, so they compare only between sites with like neighbours, and to about 0.03 electron. A positive imbalance makes Vzz more positive, but uneven p orbitals, which aren't counted, often outweigh it.", "The gradient at Ir is less sure than the known error says.", "At Y, Rh, B and N, a coarser mesh of k-points may change the gradient by up to a quarter, or by 0.04 × 10²¹ V/m² where it is small."]}, "run_times": {"this_property": ["r²SCAN single point with electric field gradients (8 atoms, 3,872 k-points): 2.3 min on 4 vCPUs (Intel Xeon).", "r²SCAN single point with electric field gradients on a coarser k-mesh as a check (8 atoms, 1,728 k-points): 19 s on 4 vCPUs (Intel Xeon).", "r²SCAN single point (8 atoms, 968 k-points): 28 s on 4 vCPUs (AMD EPYC).", "Together these used 12 vCPU-minutes."]}}